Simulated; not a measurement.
{"formula": "CaPd2Si", "space_group": "Pnma", "property": "Bader charges", "method": {"name": "r²SCAN, with Bader's analysis of the density", "program": "our DFT code", "known_error": "In our tests on over 100 crystals, our DFT code's and VASP's mean charges of an element differed by 0.01 e in the median, and by about 0.3 e at most, in perchlorates, where our DFT code's match a calculation with all the electrons."}, "notes": ["A Bader charge is not an oxidation state: in a salt it's usually smaller, and in an alloy it also counts how the atoms share the space.", "Our own script averages the atoms' charges, and gives any maximum of the density on a bond between two like atoms of a non-metal or metalloid to those atoms.", "Electrons between the atoms, as in an electride, count as an atom's unless the density has a maximum there."], "values": {"mean_charges_e": {"Ca": 1.39, "Pd": -0.77, "Si": 0.14}, "mean_basin_volumes_Å3": {"Ca": 12.8, "Pd": 21.3, "Si": 15.3}}, "structure": {"cell": {"a": 7.424, "b": 6.87, "c": 5.538}, "sites": [["Ca", "4c", 0.0241, 0.25, 0.1302], ["Pd", "8d", 0.1678, 0.0532, 0.6047], ["Si", "4c", 0.3745, 0.25, 0.869]], "relaxed_in": "r²SCAN", "starting_structure": "a calculated one from the Open Quantum Materials Database"}, "ground_state": {"method": "r²SCAN", "program": "our DFT code", "energy_above_hull_meV_per_atom": 0, "magnetic_order": "none"}, "run_times": {"this_property": ["Our DFT code, r²SCAN single point with Bader charges (16 atoms, 336 k-points): 23 s on 16 vCPUs (AMD EPYC)."]}}